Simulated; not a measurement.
{"formula": "La5Ga2", "space_group": "Ibam", "property": "relaxed structure and formation energy", "method": {"name": "r²SCAN", "program": "dft", "known_error": "On alloys and other crystals with few anions or none in our tests, it missed measured formation enthalpies by 0.05 eV per atom and volumes by 1.5% on average. Its competing phases and elements may have used any of our builds. Put on one zero, their energies agreed within 0.13 meV per atom in nine of ten, but about one magnetic run in fifty ended in another state."}, "notes": ["A learned potential took the relaxation's first steps, and DFT finished it. No distortion of lower symmetry was looked for, except any that an order of spins or orbitals brings, so the crystal may be unstable against one.", "The hull is built from a list of measured and predicted phases of these elements, in the same method. Most of those were relaxed by a learned potential and then loosely by DFT, which in a few left the potential's cell as it was.", "The states at the Fermi level are averaged over about 0.1 eV.", "A label such as La1 counts that element's sites, in the structure's order.", "The formation energy is relative to double hcp La and α-Ga.", "Our list of phases has no other structure of this formula, so none was compared."], "caution": "Some of these results are doubtful; see the notes after them.", "values": {"formation_energy_eV_per_atom": -0.39, "energy_above_hull_meV_per_atom": 40, "cohesive_energy_eV_per_atom": 4.01, "band_gap_eV": 0.0, "states_at_fermi_level_per_eV_per_atom": 1.0, "unenhanced_sommerfeld_coefficient_mJ_per_K2_per_mol_of_atoms": 2.37, "density_g_per_cm3": 6.51, "volume_Å3_per_atom": 30.38, "magnetic_order": "none", "list_of_orders": [{"order": "parallel spins", "energy_meV_per_magnetic_atom": -0.7}, {"order": "no moments", "energy_meV_per_magnetic_atom": 0}], "dimensions_of_bonding": 3, "is_polar": false, "nearest_neighbours_Å": {"La–Ga": 3.14}, "neighbours": {"La1": "4 Ga at 3.35 Å and 8 La (2 at 3.42, 4 at 3.48 and 2 at 3.71 Å) [distorted cuboctahedron]", "La2": "4 Ga (2 at 3.27 and 2 at 3.29 Å) and 9 La at 3.42 to 4.14 Å", "La3": "4 Ga (1 at 3.14, 1 at 3.28 and 2 at 3.55 Å) and 9 La (5 at 3.47 to 3.49 and 4 at 4.14 Å)", "Ga": "10 La at 3.14 to 3.55 Å"}, "lowest_mixture_of_other_formulas": [{"formula": "La3Ga", "space_group": "P2_1/c", "share_of_atoms": 0.714, "formation_energy_eV_per_atom": -0.38, "structure_is_from": "our own calculations"}, {"formula": "La5Ga3", "space_group": "P4/ncc", "share_of_atoms": 0.286, "formation_energy_eV_per_atom": -0.557, "structure_is_from": "the Materials Project"}], "energy_above_that_mixture_meV_per_atom": 40}, "structure": {"cell": {"a": 8.146, "b": 15.286, "c": 6.831}, "sites": [["La", "4a", 0, 0, 0.25], ["La", "8g", 0, 0.2426, 0.25], ["La", "8j", 0.1573, 0.4235, 0], ["Ga", "8j", 0.2349, 0.6248, 0]], "relaxed_in": "r²SCAN", "before_relaxation": {"source": "a calculated one from the Alexandria database", "space_group": "Ibam", "cell": {"a": 8.139, "b": 15.339, "c": 6.812}, "sites": [["La", "4a", 0, 0, 0.25], ["La", "8g", 0, 0.2401, 0.25], ["La", "8j", 0.1584, 0.4223, 0], ["Ga", "8j", 0.2329, 0.625, 0]]}}, "notes_on_the_results": {"notes": ["This is the lowest state found from eight collinear starts. The list's distances and energies, per magnetic atom, are from rougher runs with fewer k-points, on the structure relaxed from parallel spins. With the two compared states relaxed and with the full k-points, the lowest of them loses its moments. The atoms that count as magnetic here are 3/5 of the La."]}, "run_times": {"relaxation_and_ground_state": ["The learned potential PET-MAD, first guess at the structure, which DFT may not use (14 atoms): 10 s on 4 vCPUs (Intel Xeon).", "r²SCAN single point, 12 runs (14 atoms): from 15 s (75 k-points, light settings) to 59 s (75 k-points, spin-polarised, light settings) on 4 vCPUs (AMD EPYC), summing to 8.0 min.", "r²SCAN single point, 10 runs: from 17 s (14 atoms, 240 k-points) to 64 s (14 atoms, 240 k-points, spin-polarised) on 16 vCPUs (AMD EPYC), summing to 7.1 min.", "r²SCAN relaxation, 2 runs (14 atoms, 96 k-points, spin-polarised, 9 steps): 80 s to 1.7 min each on 16 vCPUs.", "r²SCAN single point with band energies (14 atoms, 120 k-points, bands at 115 k-points): 31 s on 16 vCPUs (AMD EPYC).", "Together these used 3.4 vCPU-hours."]}}